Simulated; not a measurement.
{"formula": "Co4Ga", "space_group": "P-1", "property": "electric field gradients and quadrupole couplings", "method": {"name": "r²SCAN", "program": "dft", "known_error": "In our tests on 74 crystals, none a known magnet or with a U, 83 quadrupole couplings lay typically 10% from the measured ones, but small ones can be far off, and in four salts with nearly degenerate d orbitals Fe's Mössbauer splittings were mostly 1.6 to 3 times too large."}, "notes": ["The gradients are for atoms at rest. Vzz is the tensor's principal value of largest size. A coupling is the size of eQVzz/h, for the isotope's tabulated quadrupole moment Q (Stone, IAEA, INDC(NDS)-0833, 2021). A site's number counts its element's sites in the structure's order.", "The gradients are those of the magnetic state, whose order, uneven filling of the orbitals or slight distortion can give a site a gradient or an asymmetry that the structure's symmetry forbids. Where it makes a site's atoms differ, the largest is given. An NQR line leaves out the hyperfine field of that order, which would split it.", "The remaining notes are on the crystal's structure and ground state.", "r²SCAN puts the magnetic metals Cr, Fe and Co too low in energy beside many of their compounds, so one that has been made can seem unstable, most of all where that element is among its competing phases.", "r²SCAN can give a metal moments that are too large, or that the real one lacks, and can choose the wrong order."], "caution": "Some of these results are doubtful; see the notes after them.", "structure": {"cell": {"a": 4.39, "b": 6.689, "c": 8.681, "alpha": 101.53, "beta": 98.73, "gamma": 109.93}, "sites": [["Co", "2i", 0.0007, 0.2479, 0.3766], ["Co", "2i", 0.0036, 0.7513, 0.1249], ["Co", "2i", 0.197, 0.1444, 0.6262], ["Co", "2i", 0.1982, 0.6453, 0.8782], ["Co", "2i", 0.3956, 0.5474, 0.624], ["Co", "2i", 0.4022, 0.051, 0.3762], ["Co", "2i", 0.4025, 0.0511, 0.8743], ["Co", "2i", 0.4106, 0.5557, 0.1229], ["Ga", "2i", 0.2018, 0.6509, 0.3733], ["Ga", "2i", 0.2082, 0.1589, 0.1297]], "relaxed_in": "r²SCAN", "starting_structure": "a calculated one from the Alexandria database"}, "values": {"sites": {"Co1": {"Vzz_1e21_V_per_m2": 2.96, "asymmetry": 0.27, "isotope": "59Co", "quadrupole_coupling_size_MHz": 30.1, "highest_NQR_line_MHz": 6.39}, "Co2": {"Vzz_1e21_V_per_m2": -1.65, "asymmetry": 0.84, "isotope": "59Co", "quadrupole_coupling_size_MHz": 16.8, "highest_NQR_line_MHz": 3.32}, "Co3": {"Vzz_1e21_V_per_m2": -1.68, "asymmetry": 0.45, "isotope": "59Co", "quadrupole_coupling_size_MHz": 17.1, "highest_NQR_line_MHz": 3.58}, "Co4": {"Vzz_1e21_V_per_m2": 2.61, "asymmetry": 0.29, "isotope": "59Co", "quadrupole_coupling_size_MHz": 26.5, "highest_NQR_line_MHz": 5.63}, "Co5": {"Vzz_1e21_V_per_m2": -2.27, "asymmetry": 0.58, "isotope": "59Co", "quadrupole_coupling_size_MHz": 23.0, "highest_NQR_line_MHz": 4.76}, "Co6": {"Vzz_1e21_V_per_m2": 1.66, "asymmetry": 0.86, "isotope": "59Co", "quadrupole_coupling_size_MHz": 16.9, "highest_NQR_line_MHz": 3.33}, "Co7": {"Vzz_1e21_V_per_m2": 1.79, "asymmetry": 0.6, "isotope": "59Co", "quadrupole_coupling_size_MHz": 18.2, "highest_NQR_line_MHz": 3.75}, "Co8": {"Vzz_1e21_V_per_m2": -1.23, "asymmetry": 0.54, "isotope": "59Co", "quadrupole_coupling_size_MHz": 12.5, "highest_NQR_line_MHz": 2.59}, "Ga1": {"Vzz_1e21_V_per_m2": 0.43, "asymmetry": 0.72, "Vzz_axis": "towards a neighbouring Co", "isotope": "69Ga", "quadrupole_coupling_size_MHz": 1.77, "highest_NQR_line_MHz": 0.957}, "Ga2": {"Vzz_1e21_V_per_m2": 1.88, "asymmetry": 0.21, "Vzz_axis": "along its bonds to Co and Ga", "isotope": "69Ga", "quadrupole_coupling_size_MHz": 7.79, "highest_NQR_line_MHz": 3.92}}}, "ground_state": {"method": "r²SCAN", "program": "dft", "energy_above_hull_meV_per_atom": 52, "magnetic_order": "ferromagnetic", "kind_of_order_is_decided_in_this_method": false}, "notes_on_the_results": {"notes": ["At Ga1, a coarser mesh of k-points changes the gradient by 7%.", "By Löwdin's projections, Ga1's p orbital along the axis of Vzz holds 0.96 electrons, and the two across it 0.98 each on average; Ga2's p orbital along the axis of Vzz holds 0.89 electrons, and the two across it 0.99 each on average. These counts move charge from anions to cations, so they compare only between sites with like neighbours, and to about 0.03 electron. In our tests an imbalance of under 0.2 electron followed the gradient poorly.", "At Co1, Co2, Co3, Co4, Co5, Co6, Co7 and Co8, a coarser mesh of k-points may change the gradient by up to a quarter, or by 0.04 × 10²¹ V/m² where it is small.", "Where the asymmetry is near 1, Vzz's sign and axis say little.", "The remaining notes are on the crystal's structure and ground state.", "The search of magnetic orders also led to another form, with space group P2_1/c and 11.43 Å³ per atom, which is 43 meV per atom lower, and which the energy above the hull doesn't count.", "The magnetic order is undecided, since the lowest states are too close to rank with confidence."]}, "run_times": {"this_property": ["r²SCAN single point with electric field gradients (20 atoms, 960 k-points, spin-polarised): 6.3 min on 32 vCPUs (AMD EPYC).", "r²SCAN single point with electric field gradients (20 atoms, 440 k-points, spin-polarised): 5.1 min on 16 vCPUs (AMD EPYC).", "r²SCAN single point (20 atoms, 440 k-points, spin-polarised): 5.9 min on 16 vCPUs (AMD EPYC).", "Together these used 6.3 vCPU-hours."]}}